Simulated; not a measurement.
{"formula": "Gd3Si2S8At", "space_group": "C2/c", "property": "relaxed structure and formation energy", "method": {"name": "r²SCAN", "program": "our DFT code", "known_error": "On compounds other than oxides and halides in our tests, it missed measured formation enthalpies by 0.06 eV per atom and volumes by 1.6% on average."}, "notes": ["DFT took every step of the relaxation. No distortion of lower symmetry was looked for, except any that an order of spins or orbitals brings, so the crystal may be unstable against one.", "The values with spin–orbit coupling rest on a further run, with no atom moved and the spins started along c. All the others leave it out. In our tests on six compounds, our DFT code and VASP differed by 0.01 eV per atom on average in the coupling's effect on the formation energy.", "The hull is built from a list of measured and predicted phases of these elements, in the same method. Most of those were relaxed by a learned potential and then loosely by DFT, which in a few left the potential's cell as it was.", "A label such as Gd1 counts that element's sites, in the structure's order.", "Our list of phases has no other structure of this formula, so none was compared.", "Nearly all the compounds of At from which the hull is built are copies of like elements' compounds, so a missing competing phase is likelier than usual.", "Spin–orbit coupling, left out unless a result names it, is strong in At. In our r²SCAN tests it raised four astatides' formation energies by 0.2 eV per At atom, lowered KAtF₄'s by as much, and narrowed the astatides' gaps by up to 0.9 eV.", "Astatine has no stable isotope, so this crystal is radioactive.", "The gap in r²SCAN is typically 20 to 30% too narrow, by our tests.", "With spin–orbit coupling a gap in r²SCAN is usually too narrow, so it needn't be nearer the real one than the gap without.", "r²SCAN can choose the wrong magnetic order, or give one to a crystal that really has none."], "caution": "Some of these results are doubtful; see the notes after them.", "structure": {"cell": {"a": 15.884, "b": 7.758, "c": 10.683, "beta": 98.83}, "sites": [["Gd", "4e", 0, 0.1024, 0.25], ["Gd", "8f", 0.2019, 0.3743, 0.6802], ["Si", "8f", 0.1587, 0.0386, 0.0262], ["S", "8f", 0.0689, 0.1593, 0.5354], ["S", "8f", 0.1435, 0.2479, 0.1464], ["S", "8f", 0.1486, 0.1, 0.8321], ["S", "8f", 0.2183, 0.4333, 0.4137], ["At", "4e", 0, 0.5196, 0.25]], "relaxed_in": "r²SCAN", "before_relaxation": {"source": "a guess, made by putting other elements into another crystal's structure, with its cell estimated from like compounds, by learned potentials and a fit to DFT's volumes", "space_group": "C2/c", "cell": {"a": 15.875, "b": 7.766, "c": 10.771, "beta": 98.39}, "sites": [["Gd", "4e", 0, 0.1039, 0.25], ["Gd", "8f", 0.1998, 0.3751, 0.6818], ["Si", "8f", 0.1596, 0.0373, 0.0272], ["S", "8f", 0.0684, 0.1583, 0.5401], ["S", "8f", 0.1453, 0.2481, 0.1465], ["S", "8f", 0.1488, 0.0973, 0.8338], ["S", "8f", 0.2176, 0.4305, 0.4137], ["At", "4e", 0, 0.514, 0.25]]}}, "values": {"formation_energy_eV_per_atom": -1.59, "energy_above_hull_meV_per_atom": 7, "band_gap_eV": 2.13, "gap_is_direct": true, "least_direct_gap_eV": 2.13, "density_g_per_cm3": 5.08, "volume_Å3_per_atom": 23.23, "magnetic_order": "antiferromagnetic", "kind_of_order_is_decided_in_this_method": false, "net_moment_μB_per_formula_unit": 0.0, "formation_energy_with_spin_orbit_eV_per_atom": -1.576, "band_gap_with_spin_orbit_eV": 1.59, "dimensions_of_bonding": 3, "is_polar": false, "nearest_neighbours_Å": {"Si–S": 2.11, "Gd–S": 2.86, "Gd–At": 3.24}, "neighbours": {"Gd1": "8 S at 2.86 to 3.37 Å and 1 At at 3.24 Å", "Gd2": "8 S at 2.88 to 3.08 Å and 1 At at 3.50 Å", "Si": "4 S (3 at 2.11 and 1 at 2.12 Å) [SiS₄ tetrahedron, angles 105 to 115°]", "S1 and S2": "1 Si at 2.11 Å and 3 Gd at 2.91 to 3.37 Å", "S3 and S4": "1 Si at 2.11 to 2.12 Å and 3 Gd at 2.86 to 2.97 Å", "At": "3 Gd (1 at 3.24 and 2 at 3.50 Å)"}, "shortest_distances_of_other_pairs_Å": {"Gd–Si": 3.59}, "lowest_mixture_of_other_formulas": [{"formula": "Gd4Si3S12", "space_group": "P2_1/c", "share_of_atoms": 0.679, "formation_energy_eV_per_atom": -1.624, "structure_is_from": "the Materials Project"}, {"formula": "GdSAt", "space_group": "R-3m", "share_of_atoms": 0.214, "formation_energy_eV_per_atom": -1.93, "structure_is_by_analogy": true}, {"formula": "SiS2", "space_group": "Ibam", "share_of_atoms": 0.107, "formation_energy_eV_per_atom": -0.759, "structure_is_from": "the Materials Project"}], "energy_above_that_mixture_meV_per_atom": 7}, "notes_on_the_results": {"notes": ["The lowest orders that were compared lie within 1 meV per magnetic atom of each other, so in this method the crystal would order only below about 10 K, if at all, unless other pairs of spins couple more strongly.", "Through its 8 S, Gd1 shares edges with 6 Gd and 4 Si, and corners with 4 Gd. Through its 8 S, Gd2 shares faces with 2 Gd, edges with 3 Gd and 3 Si, and corners with 4 Gd and 2 Si. Through its 4 S, Si shares edges with 5 Gd, and corners with 2 Gd. That count leaves out At.", "The formation energy is relative to ferromagnetic hcp Gd, diamond Si, orthorhombic S₈ and solid At₂ (a calculated form, as the solid has never been made).", "The relaxed crystal is itself among the listed phases, one built by analogy with a form of Sm₃Si₂S₈I.", "The magnetic order is undecided, since the lowest states are too close to rank with confidence.", "The band gap is direct, at Γ. The conduction bands are as low at the zone-boundary point k = (1, 0, −0.5), to within 0.01 eV. Here k is in the reciprocal axes of the conventional cell.", "Its band edges weren't searched for again with spin–orbit coupling, so its gap with that may be too wide."]}, "run_times": {"relaxation_and_ground_state": ["Our DFT code, r²SCAN single point, 23 runs (spin-polarised): from 21 s (28 atoms, 18 k-points, light settings) to 4.8 min (28 atoms, 72 k-points) on 16 vCPUs, summing to 31 min.", "Our DFT code, r²SCAN relaxation (28 atoms, 18 k-points, spin-polarised, 10 steps): 8.0 min on 16 vCPUs (Intel Xeon).", "Our DFT code, r²SCAN single point with band energies, 3 runs (28 atoms, spin-polarised): from 1.8 min (15 k-points, bands at 11 k-points) to 7.7 min (72 k-points, bands at 52 k-points) on 16 vCPUs (Intel Xeon), summing to 16 min.", "Our DFT code, r²SCAN+SOC single point with band energies (28 atoms, 15 k-points, bands at 11 k-points): 13 min on 16 vCPUs (Intel Xeon).", "Together these used 18 vCPU-hours."]}}